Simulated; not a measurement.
{"formula": "Ca2Cu4GaGe3", "space_group": "P-4m2", "property": "optical response and colour of a metal", "method": {"name": "r²SCAN", "program": "dft", "known_error": "In our tests on 21 metals, its reflectance near 633 nm missed the measured one by 4 percentage points in the median, but by 19 to 28 in copper, TiN and AuAl₂, and in an earlier test by 38 in VN."}, "notes": ["The spectrum is that of independent particles, without local fields or spin–orbit coupling. The free electrons' damping isn't calculated, but taken as 0.1 eV. The transitions between bands are smeared by 0.1 eV, and their lifetimes, which would smooth peaks and dips, are left out.", "A reflectance is a flat surface's at normal incidence, and the colour is that of its mirror reflection in daylight. They and ε are means over polarisations. The film is free-standing and has that mean ε, and the sunlight is AM1.5G. The sphere is far smaller than the wavelength, and a value for a range is a mean over photon energy. The dip is the lowest clear local minimum from 390 to 750 nm, and its place is only rough.", "r²SCAN puts the filled d bands of Cu too high, so any transitions from them begin too low, in a true metal by some tenths of an eV.", "The lowest plasmon is taken as the first energy at which ε₁ rises through zero with an ε₂ under 2, or under 5 if that zero is sharp. The strongest peak of energy loss can lie far higher. Over 8 eV ε₁ often grazes zero, so the plasmon can be many eV wide, and another zero could have counted. Its energy hasn't been tested against measurement."], "structure": {"cell": {"a": 4.09, "c": 10.249}, "sites": [["Ca", "2g", 0, 0.5, 0.2439], ["Cu", "1a", 0, 0, 0], ["Cu", "1b", 0.5, 0.5, 0], ["Cu", "2g", 0, 0.5, 0.6355], ["Ga", "1c", 0.5, 0.5, 0.5], ["Ge", "1d", 0, 0, 0.5], ["Ge", "2g", 0, 0.5, 0.8694]], "relaxed_in": "r²SCAN", "starting_structure": "a calculated one from the Alexandria database"}, "values": {"unscreened_plasma_energy_of_free_electrons_eV": 5.89, "least_unscreened_plasma_energy_over_polarisations_eV": 5.43, "polarisation_of_plasmon_and_onset": "across c", "lowest_plasmon_eV": 14.17, "interband_onset_eV": null, "reflectance_percent": {"450 nm": 35, "550 nm": 63, "633 nm": 66, "650 nm": 66}, "permittivity_at_633_nm": {"ε1": -9.4, "ε2": 13}, "dip_in_reflectance": {"wavelength_nm": 440, "reflectance_percent": 34}, "interband_ε2": {"0.5 eV": 57, "0.75 eV": 36, "1 eV": 20, "1.25 eV": 17, "1.5 eV": 16, "2 eV": 12, "3 eV": 7.5, "5 eV": 7.5}, "plasmonic_quality_−ε1/ε2_at_633_nm": 0.73, "colour_CIELAB": {"L*": 82, "a*": -4, "b*": 25, "C*": 25}, "sunlight_absorbed_by_an_opaque_piece_percent": 34, "daylight_through_a_10_nm_film_percent": 40, "width_of_hyperbolic_range_eV": 0.0, "absorption_of_a_small_sphere_in_water_um2_per_um3": {"400 to 700 nm": 28, "700 to 1350 nm": 5.0}, "mean_interband_ε2_from_800_to_2500_nm": 26}, "ground_state": {"method": "r²SCAN", "program": "dft", "energy_above_hull_meV_per_atom": 18, "magnetic_order": "none"}, "notes_on_the_results": {"notes": ["The free electrons' plasma energy is 5.89 eV (6.1 across c and 5.4 along c). The plasmon is given for light polarised across c, where the crystal conducts best. That polarisation's ε₁ first rises through zero at 2.87 eV, but with an ε₂ of 7.6 that is too damped to count as a plasmon. The lowest zero that is sharp, or has little loss, is the plasmon at 14.17 eV.", "Up to 8 eV, the mean ε₂ of the transitions between bands has a local peak of 10 at 4.0 eV. For light polarised across c, the ε₂ of the transitions between bands is already over 1 at 0.3 eV, the lowest energy that is looked at, so no onset is given. A clear window, in which it stays under 1 just above the plasmon, is looked for only where the plasmon lies under 5 eV.", "At 633 nm, depending on the polarisation, it reflects 65% across c and 68% along c, a contrast of 3 points.", "Between 0.5 and 5 eV, a small sphere of it in water absorbs with its most prominent peak at 2.53 eV, where its cross-section for each volume is 44 μm² per μm³ and ε is −2.0 + 4.7i for the polarisation that absorbs most. By 5 eV that cross-section has risen further, to 72. The sphere's plasmon needs ε₁ near −3.5 and a small ε₂.", "From 3.73 eV to 4.30 eV, ε₁ is negative for one polarisation and positive for another, and that is the widest of several such stretches. But to count as hyperbolic it has to be larger in size than ε₂ in both, and no such range is 0.05 eV wide. Within that stretch it comes nearest at 4.09 eV, where ε is −1.1 + 10i across c and 1.2 + 11i along c."]}, "run_times": {"this_property": ["r²SCAN single point with independent-particle optics (10 atoms, 384 k-points, 192-point k-mesh for the optics, 139 bands, k·p interpolation between the k-points): 1.7 min on 4 vCPUs (AMD EPYC)."]}}